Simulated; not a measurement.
{"series": "Crystals in Pnma with 4 Ga, 4 Y and 4 X in the primitive cell: Hall coefficients", "what_changes": "the element X, and at times its site or the structure's type", "about": "These values are gathered from the members' own records, and the series may have further members that aren't given here. A pair of members is compared in the methods that have both. The methods disagree on it if two put it in opposite orders, each by more than any stated margin, and it's otherwise too close to tell if one is within that margin. Signs are counted likewise. A percentage is null where the mean size is within the margin. Agreement between methods doesn't show that they're right.", "quantities": [{"quantity": "the mean weak-field Hall coefficient at 295 K, for equal mean free paths, in 1e-10 m³/C", "methods_and_checks": ["Plane-wave PAW DFT, on perfect crystals at zero pressure, some of which may really be disordered, or stable only at another pressure or temperature. The main method is r²SCAN. Every method takes the main one's 0 K lattice. The transport is semiclassical, and the scattering isn't calculated: all states are assumed to have equal paths. The mean is a third of the Hall tensor's trace, and is negative for electrons. Our Hall coefficients missed their lab check, which was fixed beforehand for equal paths. In 15 nonmagnetic compounds at room temperature, two of them silicides and none an aluminide, the main method's differed from the measured ones by a median 59%, with one sign wrong, and 5 of 14 elements' signs were wrong too. For equal times the compounds' differed by 57%, with no sign wrong. With the phonons' own scattering they differed by 39%, with no sign wrong, in the 14 that gave a value. Most of the measurements are of films or were read off figures, and three doubtful ones were left out. Other studies of three of our worst misses, which we looked for only afterwards, differ from those used by up to tenfold and lie nearer to ours, so these figures may overstate our errors up to twofold."], "members": [{"member": "YNiGa (Pnma)", "note": "In HSE06 the program warned of a possible lower state, with a gap or unpaired spins, though true metals can get that warning too. None was searched for. For a field along at least one axis, the Hall coefficient's sign depends on the scattering.", "r²SCAN": -2.78, "PBEsol": -2.59, "LAK": -3.16, "HSE06": -2.95, "r²SCAN with spin–orbit coupling": -2.85}, {"member": "YRhGa (Pnma)", "note": "In HSE06 the program warned of a possible lower state, with a gap or unpaired spins, though true metals can get that warning too. None was searched for. In r²SCAN its bands' parts of the mean Hall coefficient for equal paths nearly cancel, so unequal scattering could change even its sign. In r²SCAN its ρλ differs 5.2-fold between directions, so a polycrystal's Hall coefficient can lie far from this mean.", "r²SCAN": -0.625, "PBEsol": -0.32, "LAK": -0.744, "HSE06": -0.99, "r²SCAN with spin–orbit coupling": -0.336}, {"member": "YPdGa (Pnma)", "note": "In HSE06 the program warned of a possible lower state, with a gap or unpaired spins, though true metals can get that warning too. None was searched for. In r²SCAN its bands' parts of the mean Hall coefficient for equal paths nearly cancel, so unequal scattering could change even its sign.", "r²SCAN": -1.1, "PBEsol": -1.09, "LAK": -1.8, "HSE06": -0.941, "r²SCAN with spin–orbit coupling": -1.13}], "agreement": {"margin": 0.05, "all methods": {"on_each_member's_sign": {"agree": 3, "disagree": 0}, "on_each_pair's_order": {"agree": 2, "disagree": 0, "too_close_to_tell": 1}}, "PBEsol against r²SCAN": {"on_each_member's_sign": {"agree": 3, "disagree": 0}, "on_each_pair's_order": {"agree": 3, "disagree": 0}, "mean_difference": 0.168, "mean_absolute_difference_as_percent_of_the_mean_size": 11.2, "mean_absolute_difference_in_changes_between_members_as_percent_of_their_mean_size": 13.7}, "LAK against r²SCAN": {"on_each_member's_sign": {"agree": 3, "disagree": 0}, "on_each_pair's_order": {"agree": 3, "disagree": 0}, "mean_difference": -0.4, "mean_absolute_difference_as_percent_of_the_mean_size": 26.6, "mean_absolute_difference_in_changes_between_members_as_percent_of_their_mean_size": 27.0}, "HSE06 against r²SCAN": {"on_each_member's_sign": {"agree": 3, "disagree": 0}, "on_each_pair's_order": {"agree": 2, "disagree": 0, "too_close_to_tell": 1}, "mean_difference": -0.125, "mean_absolute_difference_as_percent_of_the_mean_size": 15.4, "mean_absolute_difference_in_changes_between_members_as_percent_of_their_mean_size": 24.3}, "r²SCAN with spin–orbit coupling against r²SCAN": {"on_each_member's_sign": {"agree": 3, "disagree": 0}, "on_each_pair's_order": {"agree": 3, "disagree": 0}, "mean_difference": 0.063, "mean_absolute_difference_as_percent_of_the_mean_size": 8.6, "mean_absolute_difference_in_changes_between_members_as_percent_of_their_mean_size": 16.7}}}, {"quantity": "the mean weak-field Hall coefficient at 295 K, for equal relaxation times, in 1e-10 m³/C", "methods_and_checks": ["Plane-wave PAW DFT, on perfect crystals at zero pressure, some of which may really be disordered, or stable only at another pressure or temperature. The main method is r²SCAN. Every method takes the main one's 0 K lattice. The transport is semiclassical, and the scattering isn't calculated: all states are assumed to have equal times. The mean is a third of the Hall tensor's trace, and is negative for electrons. Our Hall coefficients missed their lab check, which was fixed beforehand for equal paths. In 15 nonmagnetic compounds at room temperature, two of them silicides and none an aluminide, the main method's differed from the measured ones by a median 59%, with one sign wrong, and 5 of 14 elements' signs were wrong too. For equal times the compounds' differed by 57%, with no sign wrong. With the phonons' own scattering they differed by 39%, with no sign wrong, in the 14 that gave a value. Most of the measurements are of films or were read off figures, and three doubtful ones were left out. Other studies of three of our worst misses, which we looked for only afterwards, differ from those used by up to tenfold and lie nearer to ours, so these figures may overstate our errors up to twofold."], "members": [{"member": "YNiGa (Pnma)", "note": "In HSE06 the program warned of a possible lower state, with a gap or unpaired spins, though true metals can get that warning too. None was searched for. For a field along at least one axis, the Hall coefficient's sign depends on the scattering.", "r²SCAN": -2.08, "PBEsol": -2.54, "LAK": -1.95, "HSE06": -2.0, "r²SCAN with spin–orbit coupling": -2.12}, {"member": "YRhGa (Pnma)", "note": "In HSE06 the program warned of a possible lower state, with a gap or unpaired spins, though true metals can get that warning too. None was searched for. In r²SCAN its bands' parts of the mean Hall coefficient for equal paths nearly cancel, so unequal scattering could change even its sign. In r²SCAN its ρλ differs 5.2-fold between directions, so a polycrystal's Hall coefficient can lie far from this mean.", "r²SCAN": -0.02, "PBEsol": 0.217, "LAK": -0.199, "HSE06": -0.496, "r²SCAN with spin–orbit coupling": 0.521}, {"member": "YPdGa (Pnma)", "note": "In HSE06 the program warned of a possible lower state, with a gap or unpaired spins, though true metals can get that warning too. None was searched for. In r²SCAN its bands' parts of the mean Hall coefficient for equal paths nearly cancel, so unequal scattering could change even its sign.", "r²SCAN": -1.71, "PBEsol": -1.54, "LAK": -2.0, "HSE06": -1.47, "r²SCAN with spin–orbit coupling": -1.77}], "agreement": {"margin": 0.05, "all methods": {"on_each_member's_sign": {"agree": 2, "disagree": 1}, "on_each_pair's_order": {"agree": 2, "disagree": 0, "too_close_to_tell": 1}}, "PBEsol against r²SCAN": {"on_each_member's_sign": {"agree": 2, "disagree": 0, "too_close_to_tell": 1}, "on_each_pair's_order": {"agree": 3, "disagree": 0}, "mean_difference": -0.0177, "mean_absolute_difference_as_percent_of_the_mean_size": 22.8, "mean_absolute_difference_in_changes_between_members_as_percent_of_their_mean_size": 33.8}, "LAK against r²SCAN": {"on_each_member's_sign": {"agree": 2, "disagree": 0, "too_close_to_tell": 1}, "on_each_pair's_order": {"agree": 2, "disagree": 0, "too_close_to_tell": 1}, "mean_difference": -0.113, "mean_absolute_difference_as_percent_of_the_mean_size": 15.7, "mean_absolute_difference_in_changes_between_members_as_percent_of_their_mean_size": 20.4}, "HSE06 against r²SCAN": {"on_each_member's_sign": {"agree": 2, "disagree": 0, "too_close_to_tell": 1}, "on_each_pair's_order": {"agree": 3, "disagree": 0}, "mean_difference": -0.052, "mean_absolute_difference_as_percent_of_the_mean_size": 20.9, "mean_absolute_difference_in_changes_between_members_as_percent_of_their_mean_size": 34.8}, "r²SCAN with spin–orbit coupling against r²SCAN": {"on_each_member's_sign": {"agree": 2, "disagree": 0, "too_close_to_tell": 1}, "on_each_pair's_order": {"agree": 3, "disagree": 0}, "mean_difference": 0.147, "mean_absolute_difference_as_percent_of_the_mean_size": 16.8, "mean_absolute_difference_in_changes_between_members_as_percent_of_their_mean_size": 29.2}}}, {"quantity": "the transverse magnetoresistance at 295 K, in 10 T and for a path of 10 nm, in %", "methods_and_checks": ["Plane-wave PAW DFT, on perfect crystals at zero pressure, some of which may really be disordered, or stable only at another pressure or temperature. The main method is r²SCAN. Every method takes the main one's 0 K lattice. The transport is semiclassical, and the scattering isn't calculated: all states are assumed to have equal paths. It's a mean over three axes at right angles, and has no lab check."], "members": [{"member": "YNiGa (Pnma)", "note": "In HSE06 the program warned of a possible lower state, with a gap or unpaired spins, though true metals can get that warning too. None was searched for.", "r²SCAN": 2.2, "PBEsol": 2.3, "LAK": 2.1, "HSE06": 2.2, "r²SCAN with spin–orbit coupling": 3.0}, {"member": "YRhGa (Pnma)", "note": "In HSE06 the program warned of a possible lower state, with a gap or unpaired spins, though true metals can get that warning too. None was searched for.", "r²SCAN": 3.2, "PBEsol": 3.3, "LAK": 3.2, "HSE06": 3.1, "r²SCAN with spin–orbit coupling": 3.5}, {"member": "YPdGa (Pnma)", "note": "In HSE06 the program warned of a possible lower state, with a gap or unpaired spins, though true metals can get that warning too. None was searched for.", "r²SCAN": 2.3, "PBEsol": 2.4, "LAK": 2.3, "HSE06": 2.3, "r²SCAN with spin–orbit coupling": 3.3}], "agreement": {"margin": 0.01, "all methods": {"on_each_member's_sign": {"agree": 3, "disagree": 0}, "on_each_pair's_order": {"agree": 3, "disagree": 0}}, "PBEsol against r²SCAN": {"on_each_member's_sign": {"agree": 3, "disagree": 0}, "on_each_pair's_order": {"agree": 3, "disagree": 0}, "mean_difference": 0.1, "mean_absolute_difference_as_percent_of_the_mean_size": 3.9, "mean_absolute_difference_in_changes_between_members_as_percent_of_their_mean_size": 0.0}, "LAK against r²SCAN": {"on_each_member's_sign": {"agree": 3, "disagree": 0}, "on_each_pair's_order": {"agree": 3, "disagree": 0}, "mean_difference": -0.0333, "mean_absolute_difference_as_percent_of_the_mean_size": 1.3, "mean_absolute_difference_in_changes_between_members_as_percent_of_their_mean_size": 10.0}, "HSE06 against r²SCAN": {"on_each_member's_sign": {"agree": 3, "disagree": 0}, "on_each_pair's_order": {"agree": 3, "disagree": 0}, "mean_difference": -0.0333, "mean_absolute_difference_as_percent_of_the_mean_size": 1.3, "mean_absolute_difference_in_changes_between_members_as_percent_of_their_mean_size": 10.0}, "r²SCAN with spin–orbit coupling against r²SCAN": {"on_each_member's_sign": {"agree": 3, "disagree": 0}, "on_each_pair's_order": {"agree": 3, "disagree": 0}, "mean_difference": 0.7, "mean_absolute_difference_as_percent_of_the_mean_size": 27.3, "mean_absolute_difference_in_changes_between_members_as_percent_of_their_mean_size": 70.0}}}]}